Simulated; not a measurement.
{"formula": "LiAl2(OH)6Br", "space_group": "P6_3/mcm", "property": "spin–orbit splittings at the band edges", "method": {"name": "r²SCAN with spin–orbit coupling", "program": "dft", "known_error": "In our tests on 11 semiconductors with no atom heavier than tellurium, r²SCAN's split-off energies were typically 5% under the measured ones (in Carrier and Wei, arXiv:cond-mat/0403409), while its gaps are usually too narrow, and its spin splittings have had only one test against measurement (Sakano et al., arXiv:1205.3005)."}, "notes": ["The bands, and so the gap, were made self-consistent with spin–orbit coupling, with no atom moved.", "The crystal has an inversion, which with time reversal keeps every level twofold, so no band's spins are split.", "The remaining notes are on the crystal's structure and ground state.", "The gap in r²SCAN+rVV10 is typically 20 to 30% too narrow, by our tests."], "structure": {"cell": {"a": 5.078, "c": 14.88}, "sites": [["Li", "2b", 0, 0, 0], ["Al", "4d", "1/3", "2/3", 0], ["O", "12k", 0.3653, 0, 0.0653], ["H", "12k", 0.3199, 0, 0.1285], ["Br", "2a", 0, 0, 0.25]], "relaxed_in": "r²SCAN+rVV10", "starting_structure": "a calculated one from the Materials Project"}, "values": {"r²SCAN_gap_without_the_coupling_eV": 5.21, "r²SCAN_gap_with_the_coupling_eV": 5.07, "valence_top_at": "Γ", "conduction_bottom_at": "Γ", "valence_spin_splitting_meV": 0, "valence_spin_splitting_coefficient_α_eV_Å": 0, "conduction_spin_splitting_meV": 0, "conduction_spin_splitting_coefficient_α_eV_Å": 0}, "ground_state": {"method": "r²SCAN+rVV10", "program": "dft", "energy_above_hull_meV_per_atom": 0, "magnetic_order": "none"}, "notes_on_the_results": {"notes": ["Without the coupling, neither edge is a threefold level that lies clear of the other bands, so no split-off energy is given."]}, "run_times": {"this_property": ["r²SCAN single point, 2 runs (32 atoms): 13 s (50 k-points) and 16 s (192 k-points) on 4 vCPUs (Intel Xeon).", "r²SCAN single point with band energies, 2 runs (32 atoms, 50 k-points): 8 s (bands at 3 k-points) and 34 s (bands at 38 k-points) on 4 vCPUs (Intel Xeon).", "r²SCAN+SOC single point with band energies (32 atoms, 50 k-points, with a search for the band edges over many further k-points): 18 s on 16 vCPUs (Intel Xeon).", "Together these used 9.5 vCPU-minutes."]}}